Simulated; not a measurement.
{"step": "O–H + H′₂ → O–H′ + HH′", "site": "a dangling bond on O, backed by one Ge", "place": "5.0 Å into the amorphous GeO₂ from interface 2, Ge(001) under GeO₂", "stack": "GeO₂ on Ge(001)", "series": ["the step X–H + H′₂ → X–H′ + HH′ (X is the site's own atom), at the dangling bonds in a stack of GeO₂ on Ge(001)"], "model": "The clean cell has 193 atoms and is 11.4 × 11.4 Å in the plane. It repeats 18 Å of Ge and 11 Å of amorphous GeO₂, with no vacuum. In the plane the Ge has r²SCAN's lattice constant (a = 5.677 Å). The film is one small, fully bonded network of about 3.6 g/cm³, which stands in for the glass. The channel's atoms with one, two and three bonds to O number 4, 4 and 0 at interface 1, and 1, 4 and 3 at interface 2. The cell is one of 48 networks that were annealed by switching bonds under a model of springs, with six H atoms on chosen sorts of site. The learned potential PET-MAD relaxed the lowest, and r²SCAN chose among eight for a low energy, a clean gap, a small field in the channel and a usual density. The cell was aged until 47 anneals and pushes with PET-MAD proposed nothing that r²SCAN put 0.01 eV lower. r²SCAN then relaxed its atoms and its period. A real interface has many local structures, and this is only one.", "method": "Plane-wave PAW DFT in our DFT code, with waves that fade out about a cutoff of 510 eV and end at 561, the one k-point (¼, ¼, ¼) and 0.01 eV of Gaussian smearing. A model of springs sketched routes for this step, with its possible partners and the sides from which they meet. PET-MAD and another learned potential followed those, and proposed 2 routes. The meta-GGA r²SCAN took a single point at each one's top, and relaxed the ends of each, with all atoms free in a fixed lattice. It ran a climbing-image nudged elastic band of five inner images on 1 of them. The screened hybrid HSE06 then relaxed that route's ends and band again. The values in the double range-separated hybrid HISS are single points on HSE06's structures. The values in r²SCAN+rVV10 and the GGA RPBE are single points on r²SCAN's structures. The periodic images of each stage's fitted dipole are removed by this study's own model of layered dielectrics. Every functional's start, top and end were solved with a search for lower electronic states. This is one step at one site of one model, and another mechanism can be lower. The energies have no vibrations, tunnelling or temperature.", "known_errors": "Against 10 measured activation energies of H₂'s reaction with dangling bonds and of the H's loss, with zero-point terms, HSE06 was 0.35 eV off on average (16% of their size). That missed our marks, but beat predicting no change between like cases. The others' mean misses were: HISS 0.36 eV (17%), r²SCAN 0.39 eV (18%). At the Si and Ge of a channel, its barriers counted from H₂ in the gas were on average 0.33 eV too low (21%), and its energies to free an H atom 0.48 eV too high (18%). Some of the measured barriers count from H₂ dissolved in the oxide, which could move that first error by 0.1 eV (6%) either way. Those are all in Si, SiGe, SiC or SiO₂, and no other material's, passivant's or step's energy was checked. In 162 cases drawn at random, a wider search from another seed found a top over 0.1 eV lower in r²SCAN for 11, by up to 1.05 eV (65% of its barrier). In 124 cases, VASP's r²SCAN barrier on the same structures differed by 0.01 eV on average (0.9%).", "conventions": "The reaction energy is the end's less the start's. Each is this route's own local minimum, with the reactants or the products side by side, and their lowest form can lie well under it. Atoms keep their numbers in the clean stack, but for added ones and the site's own H, which follow those, and z runs across the layers. Each near atom is given in one periodic image, so a bond may cross the cell's edge. An IAO charge is an atom's charge in our DFT code's intrinsic atomic orbitals.", "bonds_in_HSE06": {"broken": ["O105–H194", "H195–H196"], "formed": ["O105–H195", "H194–H196"]}, "barrier_eV": {"HSE06": 2.86, "HISS": 3.04, "r²SCAN": 2.78, "r²SCAN+rVV10": 2.77, "RPBE": 2.74}, "reverse_barrier_eV": {"HSE06": 2.86, "HISS": 3.04, "r²SCAN": 2.78, "r²SCAN+rVV10": 2.77, "RPBE": 2.74}, "reaction_energy_eV": {"HSE06": 0.0, "HISS": 0.0, "r²SCAN": 0.0, "r²SCAN+rVV10": 0.0, "RPBE": 0.0}, "eV over the neutral passivated site alone and H₂ in the gas": {"start": {"HSE06": -0.01, "HISS": -0.02, "r²SCAN": -0.05, "r²SCAN+rVV10": -0.14, "RPBE": 0.08}, "top": {"HSE06": 2.85, "HISS": 3.02, "r²SCAN": 2.73, "r²SCAN+rVV10": 2.63, "RPBE": 2.82}, "end": {"HSE06": -0.01, "HISS": -0.02, "r²SCAN": -0.05, "r²SCAN+rVV10": -0.14, "RPBE": 0.08}}, "agreement_of_the_functionals": {"spread_of_the_barrier": "0.30 eV, or 10% of HSE06's barrier", "all_give_the_reaction_energy_one_sign": true}, "paths": {"HSE06": {"distance_along_it_angstrom": [0.0, 0.99, 2.1, 3.61, 5.36, 6.49, 7.55], "uncorrected_energy_eV": [0.0, 0.0, 0.03, 2.86, 0.01, 0.0, 0.0], "lengths_angstrom": {"O105–H194": [0.96, 0.96, 0.96, 1.44, 2.94, 3.07, 3.07], "O105–H195": [3.06, 3.16, 2.82, 1.44, 0.96, 0.96, 0.96], "H194–H196": [2.14, 2.25, 2.03, 0.96, 0.75, 0.75, 0.75], "H195–H196": [0.75, 0.75, 0.75, 0.94, 2.09, 2.14, 2.23]}}, "r²SCAN": {"distance_along_it_angstrom": [0.0, 0.53, 1.42, 2.32, 3.14, 3.6, 4.77], "uncorrected_energy_eV": [0.0, 0.02, 0.27, 2.78, 0.4, 0.14, 0.0], "lengths_angstrom": {"O105–H194": [0.97, 0.97, 0.97, 1.45, 2.14, 2.55, 3.1], "O105–H195": [3.09, 2.88, 2.22, 1.45, 0.97, 0.97, 0.97], "H194–H196": [2.18, 2.09, 1.71, 0.96, 0.74, 0.75, 0.74], "H195–H196": [0.74, 0.74, 0.74, 0.94, 1.59, 1.77, 2.27]}}}, "hydrogen's_vibrations_in_r²SCAN": {"moving_atoms_with_all_others_held": ["H194", "H195", "H196"], "harmonic_modes_per_cm": {"start": [99, 151, 181, 218, 295, 430, 887, 3656, 4380], "top": ["2268i", 259, 291, 505, 873, 1141, 1592, 2481, 2780], "end": [99, 153, 179, 222, 296, 433, 888, 3656, 4380]}, "zero_point_energy_to_add_eV": {"barrier": {"H": -0.023, "D": -0.016}, "reverse_barrier": {"H": -0.024, "D": -0.017}, "reaction_energy": {"H": 0.001, "D": 0.0}}}, "rates": {"about": "Estimates as (kT/h) exp(−barrier/kT), with any zero-point term above, and with no entropy or tunnelling. They are for atoms that already lie as at that end, so the supply of a reactant isn't in them. A barrier under 0.15 eV has none, nor has a path with no top between its ends, or an end that is held or that lies over a dip. The isotope ratio is from the harmonic partition functions of the modes above. An error of 0.1 eV is a factor of 18 at 125 °C, and of 6 at 400 °C.", "forward at 125 °C": {"log10_per_second": {"HSE06": -23.0, "HISS": -25.3, "r²SCAN": -22.0, "r²SCAN+rVV10": -21.9, "RPBE": -21.5}, "spread_in_decades": 3.8, "rate_over_that_with_D_for_every_moving_H": 2.7}, "forward at 400 °C": {"log10_per_second": {"HSE06": -8.1, "HISS": -9.4, "r²SCAN": -7.5, "r²SCAN+rVV10": -7.4, "RPBE": -7.2}, "spread_in_decades": 2.2, "rate_over_that_with_D_for_every_moving_H": 2.4}, "reverse at 125 °C": {"log10_per_second": {"HSE06": -23.0, "HISS": -25.3, "r²SCAN": -22.0, "r²SCAN+rVV10": -21.8, "RPBE": -21.5}, "spread_in_decades": 3.8, "rate_over_that_with_D_for_every_moving_H": 2.7}, "reverse at 400 °C": {"log10_per_second": {"HSE06": -8.1, "HISS": -9.4, "r²SCAN": -7.5, "r²SCAN+rVV10": -7.4, "RPBE": -7.2}, "spread_in_decades": 2.2, "rate_over_that_with_D_for_every_moving_H": 2.4}}, "electrons_in_HSE06": {"gap of Ge, eV": 0.67, "start": {"iao_charges": {"H194": 0.41, "H195": 0.01, "H196": -0.01, "O105": -0.8}}, "top": {"iao_charges": {"H194": 0.31, "H195": 0.29, "H196": 0.01, "O105": -0.89}, "localised orbitals over the valence edge of Ge": [{"eV": -3.25, "spin": "both", "filling": 1.0, "largest_shares": {"O105": 0.29, "O140": 0.1}}, {"eV": -2.68, "spin": "both", "filling": 1.0, "largest_shares": {"O105": 0.46, "H196": 0.1}}]}, "end": {"iao_charges": {"H194": -0.01, "H195": 0.41, "H196": 0.01, "O105": -0.8}}}, "ends_in_HSE06": {"start": [{"atom": "H194", "bonds_angstrom": {"O105": 0.962}}, {"atom": "H195", "bonds_angstrom": {"H196": 0.746}}, {"atom": "H196", "bonds_angstrom": {"H195": 0.746}}, {"atom": "O105", "bonds_angstrom": {"H194": 0.962, "Ge107": 1.734}, "bond_angles_degrees": [114.7]}], "end": [{"atom": "H194", "bonds_angstrom": {"H196": 0.746}}, {"atom": "H195", "bonds_angstrom": {"O105": 0.962}}, {"atom": "H196", "bonds_angstrom": {"H194": 0.746}}, {"atom": "O105", "bonds_angstrom": {"H195": 0.962, "Ge107": 1.734}, "bond_angles_degrees": [114.7]}]}, "near_atoms_in_HSE06_angstrom": {"start": {"H196": [0.04, 0.34, 0.72], "H195": [0.19, -0.37, 0.86], "H194": [-1.32, -0.36, -0.78], "O105": [-1.95, -0.91, -1.26], "O136": [-0.66, 2.37, -0.93], "O155": [0.54, -0.27, -2.73], "O157": [1.63, -2.25, -1.16], "Ge107": [-3.25, -1.55, -0.29], "O159": [1.07, -3.11, 1.39], "Ge112": [1.23, -1.87, -2.8], "O180": [-2.55, -2.26, 1.14], "Ge125": [0.78, 3.4, -1.12], "O173": [1.06, 2.82, 2.39], "Ge109": [-2.15, 3.15, -0.35], "O184": [0.13, 0.7, 3.83], "Ge108": [1.23, -3.68, -0.25], "O176": [2.75, 0.55, 2.8], "O163": [-2.27, 2.92, 1.38], "Ge111": [1.6, 1.64, 3.56], "O140": [-4.38, -0.27, 0.0], "O144": [-1.49, 0.37, -4.63], "O189": [-4.04, -2.8, -1.22], "O135": [-2.46, -2.22, -3.85]}, "top, those over 0.1 Å from the start": {"H196": [0.0, 0.0, 0.0], "H195": [-0.53, -0.7, -0.32], "H194": [-0.86, 0.17, -0.39], "O105": [-1.81, -0.74, -0.98], "Ge107": [-3.17, -1.48, -0.27], "O189": [-3.92, -2.74, -1.24], "O135": [-2.38, -2.17, -3.81]}, "end, those over 0.1 Å from the start": {"H196": [0.19, -0.37, 0.86], "H195": [-1.32, -0.36, -0.78], "H194": [0.03, 0.35, 0.72]}}, "run_times": ["r²SCAN relaxation in our DFT code (193 atoms): 119 s on 16 vCPUs (AMD EPYC).", "r²SCAN single point with a search for lower states in our DFT code, 4 runs (193 to 195 atoms): 159 to 1,012 s each on 16 vCPUs (AMD EPYC, Intel Xeon).", "sketches of the reaction's routes from a model of springs: 6 s on 2 vCPUs (Intel Xeon).", "searches for saddles and their ends with a learned potential, and not DFT (195 atoms): 16 s on one shared H100.", "r²SCAN single point in our DFT code, 2 runs (195 atoms): 47 to 113 s each on 16 vCPUs (AMD EPYC, Intel Xeon).", "r²SCAN relaxation of a reaction's end in our DFT code, 4 runs (195 atoms): 114 to 906 s each on 16 vCPUs (AMD EPYC, AMD EPYC 9R45, Intel Xeon).", "search of the reaction's routes with the learned potential PET-MAD (195 atoms): 500 s on 16 vCPUs (AMD EPYC).", "r²SCAN elastic band in our DFT code (195 atoms): 1,444 s on 32 vCPUs (AMD EPYC 9755).", "HSE06 relaxation in our DFT code (193 atoms): 317 s on 32 vCPUs (AMD EPYC).", "HSE06 single point with a search for lower states in our DFT code (193 atoms): 48 s on one H200.", "HSE06 relaxation of a reaction's end in our DFT code (195 atoms): 678 s on 32 vCPUs (AMD EPYC 9755).", "HSE06 relaxation of a reaction's end in our DFT code (195 atoms): 30 s on one H100.", "HSE06 elastic band in our DFT code (195 atoms): 130 s on one H100.", "HSE06 single point with a search for lower states in our DFT code, 3 runs (195 atoms): 42 to 43 s each on one H100.", "HISS single point with a search for lower states in our DFT code, 3 runs (195 atoms): 55 to 58 s each on one H100.", "HISS single point with a search for lower states in our DFT code (193 atoms): 60 s on one H200.", "RPBE single point with a search for lower states in our DFT code, 4 runs (193 to 195 atoms): 142 to 324 s each on 16 vCPUs (AMD EPYC, AMD EPYC 9755, Intel Xeon).", "r²SCAN+rVV10 single point with a search for lower states in our DFT code, 4 runs (193 to 195 atoms): 215 to 458 s each on 16 vCPUs (AMD EPYC, Intel Xeon).", "r²SCAN displacements of hydrogen in our DFT code, 3 runs (195 atoms): 760 to 1,394 s each on 16 vCPUs (AMD EPYC, Intel Xeon, Intel Xeon 6975P-C)."]}